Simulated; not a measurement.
{"material": "amorphous Si₉₄B₆ oxynitride with 76% N", "family": "silicate glasses and oxynitrides", "design": {"base": "Si", "second": "B", "second_percent": 6, "third": null, "third_percent": 0, "fourth": null, "fourth_percent": 0, "nitrogen": 76}, "nominal_atomic_percent": {"B": 2.47, "N": 44.69, "O": 14.11, "Si": 38.72}, "method": "One cell of this glass, which learned potentials quenched from the melt and DFT then relaxed. One cell's values scatter about the glass's. Springs kept the hot anions from pairing. So fast a quench leaves more disorder than a real glass has, and the composition may really crystallise or unmix. VASP then calculated the cells in r²SCAN+rVV10 at one k-point, without spin. A cell counts as relaxed if no force is over 0.15 eV/Å. A learned potential proposes how the ions follow a strain or a field, and directions in which it slides are pinned. That can leave one cell's modulus a fifth too high. The moduli are Voigt's averages, an upper bound. Neighbours are counted within 1.32 times the cation's usual distance to its three nearest anions, and their means are over the cations. The mean bond length averages each kind of bond's median. The formation energy is from the elements' crystals and molecules, whose runs had their own cutoff and k-meshes, with no correction. The electrons' responses are plain r²SCAN's. The spectrum is of independent electrons on a finer mesh, with the empty bands raised by HSE06's shift. Tauc's line is fitted where α is 30,000 to 200,000 per cm, and no gap is given where it ends well below the cells' lowest transitions. The index is at 633 nm, from ε∞ in a finite field, with that spectrum's dispersion.", "check_against_measurements": {"summary": "Against measurements on dense films and bulk glasses of oxides and oxynitrides, this method's mean error, and its root-mean-square error in a change, were: density 1% low and 5% (45 cases); Young's modulus 18% low and 21% (29 cases); index 1% high and 3% (34 cases); dielectric constant κ 3% low and 37% (76 cases); Tauc gap 13% low and 23% (31 cases, and 1 with no value). Over amorphous materials of all sorts, they were 1% high and 2% for 50 bond lengths, and 1% high and 13% for 53 coordination numbers. No formation energy or thermal conductivity was compared.", "properties": {"density": {"bar": "met", "least_change_taken_as_resolved": "12%"}, "Young's modulus": {"bar": "missed, with an error in a change of 21% (23% among films), against a bar of 11% and 64% for predicting no change", "least_change_taken_as_resolved": "26%"}, "refractive index": {"bar": "missed, with an error in a change of 4.1% among films, against a bar of 3.5% and 19% for predicting no change", "least_change_taken_as_resolved": "7%"}, "dielectric constant κ": {"bar": "missed, with an error in a change of 37% (45% among films), against a bar of 15% and 90% for predicting no change", "least_change_taken_as_resolved": "45%"}, "Tauc gap": {"bar": "missed, with an error in a change of 23%, against a bar of 9% and 39% for predicting no change", "least_change_taken_as_resolved": "26%"}, "mean bond length": {"bar": "missed, with an error in a change of 2.7% among films, against a bar of 2% and 22% for predicting no change", "least_change_taken_as_resolved": "4%"}, "mean coordination number": {"bar": "missed, with an error in a change of 13% (15% among films), against a bar of 10% and 69% for predicting no change", "least_change_taken_as_resolved": "17%"}}}, "caution": "Some of these results are doubtful; see the notes after them.", "atoms_in_the_cell": {"B": 2, "N": 46, "O": 14, "Si": 40}, "density_g_per_cm3": 2.961, "youngs_modulus_gpa": 243.355, "mean_coordination": 3.976, "mean_bond_length_angstrom": 1.713, "formation_energy_ev_per_atom": -1.451, "static_dielectric_constant": 7.497, "refractive_index": 1.93, "tauc_gap_ev": 5.213, "bulk_modulus_gpa": 164.802, "shear_modulus_gpa": 97.04, "electronic_dielectric_constant": 3.636, "hse06_gap_between_levels_at_gamma_ev": 4.824, "failures": [], "structure_from_the_learned_potential": {"cubic_cell_side_angstrom": 10.411, "positions_angstrom": {"B": [[5.338, 10.103, 1.947], [3.155, 9.042, 8.201]], "N": [[1.886, 1.733, 7.803], [2.103, 8.489, 4.52], [10.153, 3.027, 3.822], [6.93, 5.178, 1.147], [9.243, 9.447, 6.327], [4.203, 5.826, 0.52], [0.296, 4.385, 7.1], [9.355, 9.36, 0.705], [2.193, 5.935, 5.742], [6.228, 9.562, 5.273], [4.385, 4.461, 4.501], [6.743, 0.284, 2.063], [0.61, 7.178, 7.706], [4.613, 9.654, 0.705], [1.897, 4.989, 0.557], [0.451, 2.656, 9.539], [0.837, 0.666, 5.52], [8.692, 8.321, 8.6], [0.245, 10.262, 8.542], [2.367, 3.127, 4.698], [5.82, 4.941, 6.739], [8.143, 0.57, 9.772], [9.664, 4.1, 1.229], [0.022, 7.644, 2.86], [2.416, 5.691, 8.594], [8.758, 5.564, 3.333], [4.319, 2.595, 6.802], [6.849, 7.547, 6.945], [9.042, 1.217, 2.179], [2.554, 7.886, 1.676], [1.883, 0.179, 0.36], [9.388, 6.646, 5.766], [3.485, 0.308, 5.549], [4.5, 7.17, 5.448], [7.955, 1.11, 4.92], [1.704, 0.768, 3.302], [6.398, 6.691, 9.205], [5.141, 4.293, 9.213], [2.796, 8.36, 9.393], [3.794, 10.345, 8.317], [2.37, 5.922, 3.147], [5.451, 1.499, 9.812], [7.486, 3.141, 3.022], [9.574, 1.891, 7.109], [8.311, 3.894, 5.649], [6.975, 2.489, 7.735]], "O": [[5.196, 1.795, 4.37], [0.594, 7.43, 10.409], [6.178, 9.461, 8.872], [6.57, 6.512, 4.611], [4.643, 9.95, 3.138], [8.288, 5.367, 7.861], [3.628, 1.622, 1.604], [2.834, 8.492, 7.008], [1.061, 2.5, 1.546], [7.47, 2.842, 0.214], [8.792, 6.831, 0.915], [3.159, 3.077, 9.997], [8.295, 8.516, 4.1], [5.204, 3.294, 1.509]], "Si": [[1.279, 1.024, 9.324], [9.981, 7.872, 1.184], [7.103, 1.865, 9.379], [5.776, 5.574, 10.309], [7.992, 9.764, 5.173], [2.903, 7.527, 5.715], [2.673, 4.866, 4.449], [8.251, 0.208, 1.066], [2.839, 6.101, 1.487], [3.341, 4.762, 9.775], [9.19, 7.091, 4.063], [9.545, 7.865, 7.103], [6.766, 3.553, 1.505], [1.414, 5.684, 7.215], [5.493, 3.529, 7.682], [6.046, 7.869, 5.492], [1.569, 7.17, 9.147], [0.462, 2.831, 7.81], [7.632, 1.411, 3.217], [4.956, 0.174, 4.628], [9.268, 9.698, 9.414], [2.052, 10.192, 4.687], [10.255, 0.334, 6.868], [0.739, 3.807, 0.389], [6.773, 5.979, 7.675], [9.89, 2.661, 2.177], [2.946, 9.095, 0.531], [4.106, 2.858, 5.071], [7.002, 8.148, 8.547], [9.195, 5.068, 6.545], [8.105, 2.319, 6.365], [5.005, 10.316, 9.553], [3.377, 1.165, 7.141], [8.669, 3.993, 4.01], [5.315, 5.626, 5.248], [8.564, 5.425, 1.599], [1.041, 2.033, 4.415], [2.107, 1.179, 1.735], [4.409, 2.43, 0.407], [1.705, 7.567, 3.132]]}}, "structure_relaxed_by_dft": {"cubic_cell_side_angstrom": 10.413, "positions_angstrom": {"B": [[5.343, 10.097, 1.949], [3.146, 9.04, 8.195]], "N": [[1.886, 1.73, 7.793], [2.113, 8.49, 4.511], [10.149, 3.032, 3.827], [6.941, 5.183, 1.143], [9.233, 9.449, 6.335], [4.205, 5.827, 0.516], [0.297, 4.384, 7.098], [9.375, 9.372, 0.713], [2.181, 5.938, 5.733], [6.229, 9.564, 5.267], [4.382, 4.466, 4.509], [6.746, 0.273, 2.069], [0.592, 7.161, 7.719], [4.616, 9.653, 0.706], [1.9, 4.99, 0.542], [0.468, 2.662, 9.535], [0.831, 0.655, 5.514], [8.696, 8.327, 8.613], [0.247, 10.259, 8.54], [2.366, 3.13, 4.69], [5.826, 4.938, 6.738], [8.157, 0.577, 9.783], [9.674, 4.109, 1.238], [0.021, 7.638, 2.864], [2.424, 5.693, 8.585], [8.755, 5.567, 3.331], [4.325, 2.586, 6.803], [6.877, 7.553, 6.943], [9.038, 1.224, 2.186], [2.557, 7.885, 1.673], [1.885, 0.183, 0.357], [9.391, 6.644, 5.765], [3.484, 0.31, 5.548], [4.5, 7.172, 5.489], [7.953, 1.109, 4.926], [1.702, 0.772, 3.3], [6.39, 6.698, 9.2], [5.15, 4.3, 9.212], [2.795, 8.353, 9.389], [3.79, 10.34, 8.32], [2.377, 5.924, 3.142], [5.457, 1.495, 9.817], [7.475, 3.145, 3.031], [9.581, 1.891, 7.103], [8.31, 3.894, 5.654], [6.983, 2.492, 7.742]], "O": [[5.196, 1.794, 4.37], [0.601, 7.435, 0.006], [6.192, 9.466, 8.878], [6.557, 6.524, 4.603], [4.635, 9.951, 3.138], [8.292, 5.366, 7.869], [3.627, 1.624, 1.605], [2.786, 8.512, 6.998], [1.065, 2.501, 1.546], [7.464, 2.843, 0.224], [8.792, 6.847, 0.916], [3.175, 3.081, 9.996], [8.299, 8.516, 4.103], [5.202, 3.299, 1.509]], "Si": [[1.28, 1.02, 9.319], [9.989, 7.88, 1.189], [7.109, 1.866, 9.384], [5.78, 5.578, 10.311], [7.994, 9.766, 5.174], [2.898, 7.534, 5.72], [2.671, 4.869, 4.447], [8.258, 0.208, 1.075], [2.841, 6.1, 1.481], [3.35, 4.764, 9.767], [9.185, 7.088, 4.064], [9.534, 7.863, 7.11], [6.763, 3.563, 1.513], [1.414, 5.683, 7.214], [5.497, 3.526, 7.683], [6.045, 7.876, 5.503], [1.565, 7.166, 9.148], [0.46, 2.83, 7.807], [7.627, 1.413, 3.223], [4.952, 0.168, 4.63], [9.277, 9.701, 9.42], [2.052, 10.192, 4.683], [10.255, 0.328, 6.868], [0.739, 3.808, 0.385], [6.773, 5.978, 7.677], [9.896, 2.663, 2.183], [2.946, 9.093, 0.523], [4.103, 2.858, 5.07], [7.013, 8.149, 8.55], [9.197, 5.069, 6.546], [8.109, 2.316, 6.369], [5.006, 10.314, 9.552], [3.377, 1.159, 7.139], [8.659, 3.997, 4.015], [5.311, 5.631, 5.255], [8.573, 5.436, 1.597], [1.037, 2.036, 4.419], [2.108, 1.178, 1.734], [4.417, 2.424, 0.408], [1.706, 7.568, 3.128]]}}, "notes_on_the_results": {"known_limit": "Over the 6 cells of amorphous Si₉₄B₆ oxynitride with 76% N, 3 of the 15 B atoms have only two neighbours. The learned potential's fast quench often leaves such atoms, so boron's coordination here, and the properties that depend on it, needn't be a real glass's."}, "run_times": ["melt and quench on the learned potential PET-MAD-S 1.6 (with VASP's single points, to correct its pressure), 6 runs (97 to 102 atoms): 3,613 to 8,077 s each on 4 vCPUs (AMD EPYC, Intel Xeon).", "r²SCAN+rVV10 relaxation in VASP, 6 runs (97 to 102 atoms): 187 to 370 s each on 16 vCPUs (AMD EPYC).", "r²SCAN response to a field in VASP, 4 runs (97 to 102 atoms): 851 to 1,135 s each on 16 vCPUs (AMD EPYC).", "r²SCAN+rVV10 force constants in VASP, 4 runs (97 to 102 atoms): 332 to 491 s each on 16 vCPUs (AMD EPYC, Intel Xeon).", "r²SCAN+rVV10 elastic constants in VASP, 6 runs (97 to 102 atoms): 403 to 699 s each on 16 vCPUs (AMD EPYC, Intel Xeon).", "HSE06 levels in VASP, 4 runs (97 to 102 atoms): 95 to 148 s each on 16 vCPUs (AMD EPYC).", "r²SCAN optical spectrum in VASP, 4 runs (97 to 102 atoms): 318 to 503 s each on 16 vCPUs (AMD EPYC)."]}